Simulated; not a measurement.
{"formula": "NiTcF6", "space_group": "R-3", "property": "orbital make-up of the electronic states", "method": {"name": "r²SCAN+U (U = 2.4 eV on Ni), with Löwdin's projections of the states", "program": "our DFT code", "known_error": "In our tests on eleven compounds of Cr to Ni, VASP's U, which acts on other orbitals than our DFT code's, gave the d states 1 to 9 points more of the valence edge, in one made the lowest empty state another band's, and moved the d states' centre up by up to 0.4 eV and the anion's p down by up to 0.6 in the five where those were compared, while another choice of orbitals often changes a share by 10 to 60% of itself."}, "notes": ["Our DFT code projects the states on free atoms' orbitals, made orthogonal by Löwdin's method, and our own script averages over energy, so counts and shares are approximate.", "A shell's centre is the mean energy of the middle 80% of its filled states, over all its element's atoms, and its marks are the means around their 10% and 90% points. Its count includes its share of the bonds, so a formally empty shell has one too.", "What a shell has below the lowest energy that is counted, as in the 2s bands of N, O and F, is left out, so its count can be short.", "Energies are from the valence-band top, and states are counted down to −12 eV. A shell may have gaps between its marks, so its centre is a mean and needn't be a level. Weight in a distant band can pull a mark far out, and the centre too.", "The U lowers the filled states of the shell that it acts on and raises the empty ones, so these figures depend on its size.", "The shares of the highest filled and the lowest empty state are means over any states that are degenerate with them. Those within 0.3 eV can differ, since a flatter band nearby can outweigh that state.", "The rest of the states lies in shells that aren't named, such as most elements' outer s, or in no orbital, as between the atoms. Most metals' empty p shells aren't projected on, so their neighbours' counts and shares take in part of that weight.", "The remaining notes are on the crystal's structure and ground state.", "r²SCAN+U can choose the wrong magnetic order, or give one to a crystal that really has none."], "caution": "The crystal's structure or ground state is in some doubt; see the notes after the results.", "structure": {"cell": {"a": 5.055, "c": 13.726}, "sites": [["Ni", "3a", 0, 0, 0], ["Tc", "3b", 0, 0, 0.5], ["F", "18f", 0.0054, 0.3708, 0.2488]], "relaxed_in": "r²SCAN+U (U = 2.4 eV on Ni)", "starting_structure": "a calculated one from the Open Quantum Materials Database"}, "values": {"filled_shells": {"Ni 3d": {"electrons_per_atom": 8.1, "centre_eV": -2.75, "lower_mark_eV": -5.9, "upper_mark_eV": -1.6}, "Tc 4d": {"electrons_per_atom": 4.5, "centre_eV": -3.24, "lower_mark_eV": -6.9, "upper_mark_eV": -0.1}, "F 2p": {"electrons_per_atom": 5.6, "centre_eV": -4.31, "lower_mark_eV": -6.4, "upper_mark_eV": -2.5}}, "shares_within_0.3_eV_of_the_valence_band_top_percent": {"Tc 4d": 61, "F 2p": 33, "Ni 3d": 4, "the rest": 2}, "shares_within_0.3_eV_of_the_conduction_band_bottom_percent": {"Tc 4d": 82, "F 2p": 17, "the rest": 1}, "shares_of_the_highest_filled_state_percent": {"Tc 4d": 58, "F 2p": 37, "Ni 3d": 4, "the rest": 1}, "shares_of_the_lowest_empty_state_percent": {"Tc 4d": 83, "F 2p": 14, "the rest": 3}, "other_spins_edge_below_the_valence_band_top_eV": 1.71, "other_spins_edge_above_the_conduction_band_bottom_eV": 0.66, "top_and_bottom_have_opposite_spins": true}, "ground_state": {"method": "r²SCAN+U", "program": "our DFT code", "energy_above_hull_meV_per_atom": 0, "magnetic_order": "ferrimagnetic"}, "notes_on_the_results": {"notes": ["The remaining notes are on the crystal's structure and ground state.", "The crystal has moments on Tc, which has no U, and in our tests on such compounds the gap in r²SCAN+U was typically a third of HSE06's."]}, "run_times": {"this_property": ["Our DFT code, r²SCAN+U single point with density of states (8 atoms, 6×6×6 k-mesh, 13×13×13 k-mesh for the density of states, spin-polarised): 12 s on 16 vCPUs (AMD EPYC)."]}}